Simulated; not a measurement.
{"formula": "Na3Nd2TbSe6", "space_group": "C2/m", "property": "relaxed structure and formation energy", "method": {"name": "r²SCAN+rVV10", "program": "our DFT code"}, "notes": ["A learned potential took the relaxation's first steps, and DFT finished it. No distortion of lower symmetry was looked for, except any that an order of spins or orbitals brings, so the crystal may be unstable against one.", "The hull is built from a list of measured and predicted phases of these elements, in the same method. Most of those were relaxed by a learned potential and then loosely by DFT, which in a few left the potential's cell as it was.", "A label such as Na1 counts that element's sites, in the structure's order.", "The formation energy is relative to bcc Na, double hcp Nd, hcp Tb (taken without spin, though weak 5d moments would lower that metal by about 20 meV per atom in r²SCAN with 4f frozen) and trigonal Se.", "Our list of phases has no other structure of this formula, so none was compared.", "Nd and Tb are calculated as trivalent, with their 4f electrons held in the core, so those moments and levels are left out. Their PAW files are pslibrary's, regenerated with an added f projector that was set by agreement with VASP.", "Holding 4f in the core leaves false steps in formation energy from one lanthanide to the next. The energy above the hull mostly cancels these steps. A frozen 4f shell overstates the lanthanides' contraction. In our r²SCAN tests against measured cells, insulators' volumes were typically 2% too large with Pr or Nd and 1 to 2% too small with Dy to Tm, against 0.5% too large with Y, La or Lu.", "The gap in r²SCAN+rVV10 is usually too narrow, but the 4f levels that are left out, above all Pr's and Tb's, can really lie inside a wide gap, and make the real one narrower still."], "structure": {"cell": {"a": 7.285, "b": 12.619, "c": 7.292, "beta": 109.47}, "sites": [["Na", "2a", 0, 0, 0], ["Na", "4g", 0, 0.3323, 0], ["Nd", "4h", 0, 0.1665, 0.5], ["Tb", "2d", 0, 0.5, 0.5], ["Se", "4i", 0.2533, 0, 0.7378], ["Se", "8j", 0.2425, 0.3369, 0.7383]], "relaxed_in": "r²SCAN+rVV10", "before_relaxation": {"source": "a calculated one from the Alexandria database", "space_group": "C2/m", "cell": {"a": 7.352, "b": 12.734, "c": 7.433, "beta": 109.27}, "sites": [["Na", "2a", 0, 0, 0], ["Na", "4g", 0, 0.3326, 0], ["Nd", "4h", 0, 0.1665, 0.5], ["Tb", "2d", 0, 0.5, 0.5], ["Se", "4i", 0.2516, 0, 0.7337], ["Se", "8j", 0.2414, 0.3367, 0.7344]]}}, "values": {"formation_energy_eV_per_atom": -1.969, "energy_above_hull_meV_per_atom": 2, "band_gap_eV": 2.09, "gap_is_direct": false, "least_direct_gap_eV": 2.46, "density_g_per_cm3": 5.2, "volume_Å3_per_atom": 26.33, "magnetic_order_without_4f_moments": "none", "dimensions_of_bonding": 3, "is_polar": false, "nearest_neighbours_Å": {"Tb–Se": 2.88, "Nd–Se": 2.95, "Na–Se": 3.0}, "neighbours": {"Na1": "6 Se (4 at 3.00 and 2 at 3.07 Å) [NaSe₆ octahedron, angles 87 to 93°]", "Na2": "6 Se (2 at 3.00, 2 at 3.01 and 2 at 3.05 Å) [NaSe₆ octahedron, angles 86 to 92°]", "Nd": "6 Se at 2.95 Å [NdSe₆ octahedron]", "Tb": "6 Se (2 at 2.88 and 4 at 2.89 Å) [TbSe₆ octahedron]", "Se1": "1 Tb at 2.88 Å, 2 Nd at 2.95 Å and 3 Na (2 at 3.01 and 1 at 3.07 Å)", "Se2": "1 Tb at 2.89 Å, 2 Nd at 2.95 Å and 3 Na (2 at 3.00 and 1 at 3.05 Å)"}, "lowest_mixture_of_other_formulas": [{"formula": "NaNdSe2", "space_group": "R-3m", "share_of_atoms": 0.667, "formation_energy_eV_per_atom": -1.959, "structure_is_from": "the Materials Project"}, {"formula": "NaTbSe2", "space_group": "R-3m", "share_of_atoms": 0.333, "formation_energy_eV_per_atom": -1.994, "structure_is_from": "the Materials Project"}], "energy_above_that_mixture_meV_per_atom": 2}, "notes_on_the_results": {"notes": ["Through its 6 Se, each Na shares edges with 6 Na, 4 Nd and 2 Tb, and corners with 4 Nd and 2 Tb. Through its 6 Se, Nd shares edges with 6 Na, 3 Nd and 3 Tb, and corners with 6 Na. Through its 6 Se, Tb shares edges with 6 Na and 6 Nd, and corners with 6 Na.", "No moments survive from a start with parallel spins.", "The band gap is indirect, from Γ to the zone-boundary point k = (0, 1, 0). The least direct gap lies at the zone-boundary point k = (0.5, 0.5, −0.5). Here k is in the reciprocal axes of the conventional cell."], "on_the_method": {"known_error": "On compounds with a large volume per atom in our tests, it missed measured formation enthalpies by 0.06 eV per atom and volumes by 1.7% on average. Its competing phases and elements may have used any of our builds. Put on one zero, their energies agreed within 0.13 meV per atom in nine of ten, but about one magnetic run in fifty ended in another state."}}, "run_times": {"relaxation_and_ground_state": ["The learned potential PET-OMat, first guess at the structure, which DFT may not use (12 atoms): 13 s on 4 vCPUs (AMD EPYC).", "Our DFT code, r²SCAN+rVV10 single point (12 atoms, 40 k-points, spin-polarised): 30 s on 4 vCPUs (Intel Xeon).", "Our DFT code, r²SCAN+rVV10 single point (12 atoms, 5×5×5 k-mesh): 8 s on 16 vCPUs (Intel Xeon).", "Our DFT code, r²SCAN+rVV10 relaxation (12 atoms, 40 k-points, 5 steps): 10 s on 16 vCPUs (Intel Xeon).", "Our DFT code, r²SCAN+rVV10 single point with band energies, 2 runs (12 atoms, 36 k-points): 10 s (bands at 48 k-points) and 12 s (bands at 79 k-points) on 16 vCPUs (Intel Xeon).", "Our DFT code, r²SCAN+rVV10 single point with band energies (12 atoms, 36 k-points, bands at 15 k-points): 22 s on 4 vCPUs (Intel Xeon).", "Together these used 15 vCPU-minutes."]}}